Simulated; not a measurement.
{"material": "bilayer Ni₂AsTe₂", "family": "van der Waals bilayers", "design": {"layer": "Ni2AsTe2"}, "joint": "bilayer Ni₂AsTe₂", "method": "Two layers in vacuum, at 0 K, with their atoms and lattice relaxed in r²SCAN+rVV10 (PAW, 500 eV, and 700 eV for the lattice). They are also pressed up to 1.2 Å closer and relaxed again, and the lower minimum is kept. Stiffnesses are those between the layers' centres of mass, with each plane of atoms free to move as a whole, and that for shear is the mean of two directions. The parted layers keep the joint's lattice. Where a crystal has two unlike gaps that alternate, only one is calculated. Band gaps are found on a k-mesh, where any spin–orbit shift is r²SCAN's, and any shift to HSE06 is interpolated from a mesh that may be coarser. Energies and forces have no spin–orbit coupling or dipole correction. No other stacking, magnetic order or charge-density wave is sought.", "check_against_measurements": {"summary": "Against the shear modes of few-layer graphene, hBN and 18 stacks of chalcogenides, measured by Raman scattering or pump and probe, the mean shear stiffness was 38% off in a change between two of them, and it met the check's bar only without Bi₂Te₃ (Zhao et al., 2014), which had been set aside beforehand. It was too low in every case, and by 26 to 62% in the tellurides, among them MnBi₂Te₄ (Bartram et al., 2022), the only magnet or ternary, and one crystal's softer direction was threefold off (Froehlicher et al., 2017). Against breathing modes the normal stiffness was too low in 17 of 20 crystals, and most of its error is from Bi₂Te₃ and MnBi₂Te₄, whose measurements others contradict. The gap was 0.15 Å wider on average than 26 bulk crystals' (Crystallography Open Database), or 0.08 Å without the four whose outermost atoms are pnictogens. The work of separation missed its bar, and at 0.19 J/m² off in a change did no better than predicting none.", "properties": {"shear stiffness": {"bar": "met", "least_change_taken_as_resolved": "40%"}, "normal stiffness": {"bar": "missed, with an error in a change of 76% on all 20 crystals, against a bar of 28%, and 104% for predicting no change", "least_change_taken_as_resolved": "80%"}, "gap between the layers": {"bar": "missed, with an error in a change of 0.33 Å, against a bar of 0.15, and 0.64 for predicting no change", "least_change_taken_as_resolved": "0.35 Å"}}, "failed": {"work of separation": "an error in a change of 0.19 J/m², against a bar of 0.10 and 0.19 for predicting no change"}}, "start": "The layers began as they lie in a library's structure of the crystal, which a learned potential had relaxed. The library doesn't list that structure as measured. Their gap began at 2.82 Å. Once relaxed, they were pressed 1.2 Å closer and relaxed again, which led to the same energy, within 0.002 J/m².", "spins": "The spins began parallel. The cell's moment is 0.00 μB.", "k_mesh": [17, 17], "values": {"normal_stiffness_GPa_per_nm": 40.6, "breathing_mode_per_cm": 19.1, "breathing_mode_share_of_rigid_motion": 1.0, "shear_stiffness_GPa_per_nm": 11.1, "shear_modes_per_cm": [10.0, 10.0], "gap_between_outermost_nuclei_angstrom": 3.368, "nearest_atoms": "Te–Te", "nearest_distance_angstrom": 3.99, "work_of_separation_J_per_m2": 0.378, "rigid_pull_angstrom_and_J_per_m2": [[-0.376, 0.0366], [-0.196, 0.0093], [-0.016, 0.0001], [0.164, 0.0055], [0.344, 0.0217], [0.524, 0.0448], [0.704, 0.0716], [0.884, 0.0997], [1.064, 0.1274]], "one_layer_as_it_lies_in_the_joint": {"method": "r²SCAN+rVV10 without spin–orbit coupling", "band_gap_eV": 0}, "bilayer": {"method": "r²SCAN+rVV10 without spin–orbit coupling", "band_gap_eV": 0}}, "structure_before_relaxing": {"lattice_angstrom": [[3.7858, 0.0, 0.0], [-1.8929, 3.2786, 0.0], [0.0, 0.0, 27.0]], "symbols": ["Ni", "Te", "As", "Ni", "Te", "Ni", "As", "Te", "Ni", "Te"], "positions_angstrom": [[0.0, 0.0, 8.308], [1.893, 1.093, 7.019], [0.0, 2.186, 9.555], [0.0, 0.0, 10.801], [1.893, 1.093, 12.09], [0.0, 0.0, 16.199], [1.893, 1.093, 17.445], [0.0, 2.186, 14.91], [0.0, 0.0, 18.692], [0.0, 2.186, 19.981]], "layer": [0, 0, 0, 0, 0, 1, 1, 1, 1, 1]}, "structure": {"lattice_angstrom": [[3.6961, 0.0, 0.0], [-1.8481, 3.201, 0.0], [0.0, 0.0, 29.16]], "symbols": ["Ni", "Te", "As", "Ni", "Te", "Ni", "As", "Te", "Ni", "Te"], "positions_angstrom": [[0.0, 0.0, 9.106], [1.848, 1.067, 7.751], [0.0, 2.134, 10.331], [0.0, 0.0, 11.563], [1.848, 1.067, 12.904], [0.0, 0.0, 17.613], [1.848, 1.067, 18.845], [0.0, 2.134, 16.272], [0.0, 0.0, 20.07], [0.0, 2.134, 21.425]], "layer": [0, 0, 0, 0, 0, 1, 1, 1, 1, 1]}, "run_times": ["r²SCAN+rVV10 relaxation of the lattice in the DFT code, 2 runs (10 atoms): 107 to 184 s each on 16 vCPUs (AMD EPYC).", "r²SCAN+rVV10 relaxation, 3 runs (5 to 10 atoms): 30 to 38 s each on 16 vCPUs (AMD EPYC).", "r²SCAN+rVV10 single points, 35 runs (10 atoms): 21 to 236 s each on 16 vCPUs (AMD EPYC, Intel Xeon).", "r²SCAN+rVV10 band edges, 2 runs (5 to 10 atoms): 25 to 31 s each on 16 vCPUs (AMD EPYC)."]}